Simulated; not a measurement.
{"formula": "RbLuO2", "space_group": "R-3m", "property": "band gap", "method": {"name": "HSE06, without phonons or spin–orbit coupling, but for the values that name the coupling", "program": "dft"}, "notes": ["The change that spin–orbit coupling makes to the gap is from HSE06 made self-consistent with it.", "Coordinates of k are in the reciprocal axes of the conventional cell."], "structure": {"cell": {"a": 3.4, "c": 19.464}, "sites": [["Rb", "3a", 0, 0, 0], ["Lu", "3b", 0, 0, 0.5], ["O", "6c", 0, 0, 0.2246]], "relaxed_in": "r²SCAN", "starting_structure": "a measured one from the Crystallography Open Database"}, "values": {"band_gap_eV": 5.02, "gap_type": "indirect", "valence_top_at": "Γ", "conduction_bottom_at": "zone-boundary point k = (0, 0.5, 1)", "least_direct_gap_eV": 5.16, "least_direct_gap_at": "Γ", "band_gap_with_spin_orbit_eV": 4.97, "least_direct_gap_with_spin_orbit_eV": 5.11}, "ground_state": {"method": "r²SCAN", "program": "dft", "energy_above_hull_meV_per_atom": 0, "band_gap_eV": 3.8, "magnetic_order": "none"}, "notes_on_the_results": {"on_the_method": {"known_error": "In our tests on crystals other than halides to which it gave 4 to 6 eV, HSE06 missed 14 measured band gaps by 0.4 eV on average, nearly always too narrow, and 28 edges of absorption by as much, either way."}}, "run_times": {"this_property": ["HSE06 single point with band energies (4 atoms, 100 k-points, bands at 2 k-points): 6 s on 16 vCPUs (AMD EPYC).", "r²SCAN+SOC single point with band energies (4 atoms, 100 k-points, with a search for the band edges over many further k-points): 8 s on 4 vCPUs (AMD EPYC).", "HSE06+SOC single point (4 atoms, 100 k-points): 16 s on 16 vCPUs (AMD EPYC).", "Together these used 6.4 vCPU-minutes."]}}